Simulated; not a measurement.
{"formula": "La3SbO4Cl4", "space_group": "Pmm2", "property": "band gap", "method": {"name": "HSE06, without phonons or spin–orbit coupling, but for the values that name the coupling", "program": "dft", "known_error": "In our tests on crystals other than halides to which it gave 4 to 6 eV, HSE06 missed 14 measured band gaps by 0.4 eV on average, nearly always too narrow, and 28 edges of absorption by as much, either way."}, "notes": ["The change that spin–orbit coupling makes to the gap is from HSE06 made self-consistent with it.", "Coordinates of k are in the reciprocal axes of the conventional cell."], "structure": {"cell": {"a": 4.031, "b": 8.031, "c": 7.186}, "sites": [["La", "1a", 0, 0, 0], ["La", "2h", 0.5, 0.2495, 0.367], ["Sb", "1b", 0, 0.5, 0.0484], ["O", "1c", 0.5, 0, 0.1859], ["O", "1d", 0.5, 0.5, 0.1774], ["O", "2g", 0, 0.2693, 0.1845], ["Cl", "1a", 0, 0, 0.5315], ["Cl", "1b", 0, 0.5, 0.5397], ["Cl", "2h", 0.5, 0.2281, 0.8099]], "relaxed_in": "r²SCAN", "starting_structure": "a calculated one, made by putting other elements into a structure from the Materials Project or the Crystallography Open Database and relaxing it with the learned potential PET-OMat"}, "values": {"band_gap_eV": 4.7, "gap_type": "indirect", "valence_top_at": "zone-boundary point k = (0, 0, 0.5)", "conduction_bottom_at": "zone-boundary point k = (0, 0.5, 0.5)", "least_direct_gap_eV": 4.76, "least_direct_gap_at": "zone-boundary point k = (0, 0.5, 0.5)", "band_gap_with_spin_orbit_eV": 4.66, "least_direct_gap_with_spin_orbit_eV": 4.72}, "ground_state": {"method": "r²SCAN", "program": "dft", "energy_above_hull_meV_per_atom": 0, "band_gap_eV": 3.74, "band_gap_with_spin_orbit_eV": 3.74, "magnetic_order": "none"}, "notes_on_the_results": {"notes": ["The remaining notes are on the crystal's structure and ground state.", "An estimate puts this formula's other structure higher. It rests on a stored DFT result in the DFT code's r²SCAN+D3, shifted by a fit to the scale of the DFT code's r²SCAN. Only the shift depends on a structure that a learned potential relaxed."]}, "run_times": {"this_property": ["HSE06 single point with band energies, 2 runs (12 atoms): 6 s (16 k-points, bands at 1 k-point) and 33 s (45 k-points, bands at 6 k-points) on 16 vCPUs.", "HSE06+SOC single point with band energies (12 atoms, 16 k-points, bands at 1 k-point): 41 s on 16 vCPUs (AMD EPYC).", "Together these used 21 vCPU-minutes."]}}